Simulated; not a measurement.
{"formula": "Fe2P2O7·2H2O", "space_group": "P2_1/c", "property": "a calculation that gave no result", "of": {"calculation": "magnetocrystalline anisotropy", "settings": {"functional": "r2SCAN", "self-consistent": false}}, "method": {"name": "magnetocrystalline anisotropy, for the crystal as relaxed in r²SCAN+U (U = 2.5 eV on Fe)", "program": "dft"}, "notes": ["The remaining notes are on the crystal's structure and ground state.", "In our tests on oxides, the gap in r²SCAN with a U missed measured ones by 0.5 eV on average, and was about as often too wide as too narrow.", "r²SCAN+U can choose the wrong magnetic order, or give one to a crystal that really has none."], "structure": {"cell": {"a": 6.461, "b": 14.2, "c": 9.271, "beta": 127.66}, "sites": [["Fe", "4e", 0.1864, 0.1107, 0.4209], ["Fe", "4e", 0.2875, 0.7458, 0.8418], ["H", "4e", 0.0158, 0.5503, 0.6825], ["H", "4e", 0.1617, 0.0243, 0.7639], ["H", "4e", 0.3506, 0.601, 0.5222], ["H", "4e", 0.4578, 0.1723, 0.8254], ["P", "4e", 0.1551, 0.1875, 0.0814], ["P", "4e", 0.3827, 0.5848, 0.1449], ["O", "4e", 0.047, 0.5032, 0.2873], ["O", "4e", 0.0665, 0.2018, 0.1996], ["O", "4e", 0.064, 0.6623, 0.6146], ["O", "4e", 0.1913, 0.6433, 0.1516], ["O", "4e", 0.3309, 0.2311, 0.6063], ["O", "4e", 0.3353, 0.0944, 0.1582], ["O", "4e", 0.3202, 0.019, 0.6267], ["O", "4e", 0.4224, 0.6239, 0.0101], ["O", "4e", 0.4742, 0.6507, 0.5527]], "relaxed_in": "r²SCAN+U (U = 2.5 eV on Fe)", "starting_structure": "a measured one from the Crystallography Open Database"}, "ground_state": {"method": "r²SCAN+U", "program": "dft", "energy_above_hull_meV_per_atom": 0, "magnetic_order": "antiferromagnetic"}, "notes_on_the_results": {"notes": ["The anisotropy is not settled, since the spins' response to spin–orbit coupling comes out unstable. An unstable response may be the method's fault, or the calculated collinear order may be no minimum."]}, "run_times": {"this_calculation": ["r²SCAN single point with force-theorem magnetic anisotropy, stopped by an error, 2 runs (136 atoms, 8 k-points, spin-polarised): 11 to 12 min each on 16 vCPUs (AMD EPYC).", "r²SCAN single point with force-theorem magnetic anisotropy, stopped by an error (136 atoms, 8 k-points, spin-polarised): 11 min on 32 vCPUs (AMD EPYC).", "Together these used 12 vCPU-hours."]}}